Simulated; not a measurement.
{"formula": "BaNiO2", "space_group": "Cmcm", "property": "point defect", "of": {"defect": "Ni on Ba's site"}, "method": {"name": "r²SCAN supercell at one k-point, searched from several starting structures in PBEsol, corrected for its size, and set against HSE06's band edges", "program": "VASP 6.6.1, with our DFT code for the band edges and the permittivity, and pydefect 0.10.1 for the correction", "known_error": "This sort of defect wasn't checked systematically, but donors' levels deeper than 0.1 eV were 0.4 eV from measured ones on average, and anion vacancies' 0.6 eV; formation energies were 0.5 eV off for Schottky and Frenkel pairs, nearly all in halides, and a like calculation of neutral oxygen vacancies was 0.8 eV off."}, "notes": ["Charges from +2 to −2 were calculated, in a supercell of 48 atoms whose images lie 9.5 Å apart. There, at one mean-value k-point, away from Γ, VASP relaxed 24 defect structures with PBEsol, and then, with r²SCAN, the best at each charge that the defect held. A relaxation stops, often at its first step in the second functional, once it is predicted to gain under 4 meV more in the first or 8 meV in the second, and that gain is counted. One that runs out of steps may have up to 50 meV left. The size correction (after Kumagai and Oba) uses a static permittivity of 11 to 74 by axis."], "caution": "Some of these results are doubtful; see the notes after them.", "values": {"stable_charges": null, "transition_levels": null, "formation_energy_with_fermi_level_at_valence_band_top_eV": null, "formation_energy_with_fermi_level_in_mid_gap_eV": null}, "structure": {"cell": {"a": 5.707, "b": 9.254, "c": 4.75}, "sites": [["Ba", "4c", 0, 0.3449, 0.25], ["Ni", "4a", 0, 0, 0], ["O", "8g", 0.2192, 0.0795, 0.25]], "relaxed_in": "r²SCAN", "starting_structure": "a calculated one from the Materials Project"}, "ground_state": {"method": "r²SCAN", "program": "our DFT code", "energy_above_hull_meV_per_atom": 0, "magnetic_order": "none"}, "notes_on_the_results": {"notes": ["The band edges are HSE06's, by our DFT code, 2.7 eV apart. Aligned by the mean electrostatic potential, HSE06's valence-band top lies 1.36 eV below r²SCAN's, and its conduction-band bottom 0.50 eV above r²SCAN's, whose gap is 0.82 eV with the supercell's settings. Unless it is said below, a deep level stays put while those edges move, so its depth changes by that edge's shift.", "The defect's levels aren't settled, since at a charge of +2 the whole cell rearranged. Started from the same rearrangement, the perfect supercell gains nothing that matters in PBEsol, so the rearrangement is the defect's own, and reaches too far for this cell.", "The study goes on without counting those runs of the defect, so none of the numbers below is settled. That leaves no calculated state at a charge of +2, though one there may be stable. It may lie far lower, so any formation energy below may be far too high, and any charge beyond those that were calculated is a guess. As the Fermi level rises through the gap, the defect's charge goes from 0 to −1, then −2. (0/−1) lies 1.09 eV above the valence-band top and 1.59 eV below the conduction-band bottom. (−1/−2) lies 1.42 eV above the valence-band top and 1.26 eV below the conduction-band bottom.", "At a charge of 0, it has 4 O at 1.99 to 2.02 Å, where Ba had 8 O at 2.70 to 2.95 Å (of which 4 O are now 3.20 Å away), and 2 O atoms have moved 0.9 Å towards the defect's site. At a charge of −1, with one unpaired electron and 81% of the atoms' spin on one Ni, it has 8 O at 2.21 to 3.15 Å, where Ba had 8 O at 2.70 to 2.95 Å. At a charge of −2, it has 4 O at 1.85 to 2.88 Å, where Ba had 8 O at 2.70 to 2.95 Å (of which 4 O are now 3.27 to 3.89 Å away), and lies 1.2 Å off the site, and one O atom has moved 0.7 Å towards the defect's site.", "Formation energy, not settled: 2.97 eV with the Fermi level in mid-gap (3.22 eV at the valence-band top and 0.37 eV at the conduction-band bottom), under the conditions of growth that favour the defect most, with chemical potentials, counted from the elements at 0 K, of 0.00 eV for Ni and −3.58 eV for Ba, in equilibrium with solid NiO from the Materials Project. Under the conditions that favour it least, it costs 0.79 eV more.", "At a charge of −2 the defect can capture a hole from the valence-band top, which frees 1.42 eV. Its luminescence isn't settled, since with the atoms held the charge of −1 came out below its relaxed state, so these numbers are only for information. The relaxation is −0.37 eV within the cell, and −0.12 eV with the correction for its size, which would put the emission's peak at 1.54 eV.", "At a charge of +2 at least one starting structure didn't settle, or rearranged the whole cell, and is left out. Where Ni has a partly filled d or f shell, its levels are less sure, since r²SCAN misplaces such a shell. Not every starting structure settled in the search for a distortion that traps a hole at a charge of 0, so a lower state at a charge of +1 may have been missed. (0/−1) lies inside r²SCAN's own valence band, and is in the gap only if it really stays put while that edge moves to HSE06's.", "An electron that might trap itself beside it wasn't sought. Places off the site weren't searched at a charge of 0, and so small an ion may lie lower at one. Only the nearest neighbours are listed, so longer bonds may be left out. The host's Ni may turn high-spin beside a defect, which wasn't sought, so lower states may have been missed.", "The remaining notes are on the crystal's structure and ground state.", "At its size, the gap in r²SCAN is typically 20 to 40% too narrow, by our tests, and can be under half the real one."]}, "run_times": {"this_property": ["Our DFT code, r²SCAN single point (8 atoms, 72 k-points): 6 s on 4 vCPUs (AMD EPYC).", "Our DFT code, HSE06 single point with band energies (8 atoms, 126 k-points, bands at 5 k-points): 72 s on 16 vCPUs (AMD EPYC).", "Our DFT code, r²SCAN single point with band energies (8 atoms, 180 k-points, bands at 4 k-points): 7 s on 4 vCPUs (AMD EPYC).", "Our DFT code, r²SCAN DFPT Γ-point phonons, permittivity and Born charges with their ground state (8 atoms, 216 k-points, further k-points of its own for the field's response): 41 s on 16 vCPUs (AMD EPYC).", "Our DFT code, r²SCAN DFPT Γ-point phonons with their ground state (8 atoms, 756 k-points): 35 s on 16 vCPUs (AMD EPYC).", "pydefect, finite-size charge corrections, 25 runs: 2 to 3 s each on 4 vCPUs, summing to 62 s.", "Its runs, timed or not, include those on the perfect crystal, and any on an element, but not those behind its hull of competing phases."]}}